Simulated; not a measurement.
{"material": "amorphous Si₆₄P₁₈Ti₁₈ oxide", "family": "silicate glasses and oxynitrides", "design": {"base": "Si", "second": "P", "second_percent": 18, "third": "Ti", "third_percent": 18, "fourth": null, "fourth_percent": 0, "nitrogen": 0}, "nominal_atomic_percent": {"O": 67.64, "P": 5.83, "Si": 20.71, "Ti": 5.83}, "method": "One cell of this glass, which learned potentials quenched from the melt and DFT then relaxed. One cell's values scatter about the glass's. Springs kept the hot anions from pairing. So fast a quench leaves more disorder than a real glass has, and the composition may really crystallise or unmix. VASP then calculated the cells in r²SCAN+rVV10 at one k-point, without spin. A cell counts as relaxed if no force is over 0.15 eV/Å. A learned potential proposes how the ions follow a strain or a field, and directions in which it slides are pinned. That can leave one cell's modulus a fifth too high. The moduli are Voigt's averages, an upper bound. Neighbours are counted within 1.32 times the cation's usual distance to its three nearest anions, and their means are over the cations. The mean bond length averages each kind of bond's median. The formation energy is from the elements' crystals and molecules, whose runs had their own cutoff and k-meshes, with no correction. The electrons' responses are plain r²SCAN's. The spectrum is of independent electrons on a finer mesh, with the empty bands raised by HSE06's shift. Tauc's line is fitted where α is 30,000 to 200,000 per cm, and no gap is given where it ends well below the cells' lowest transitions. The index is at 633 nm, from ε∞ in a finite field, with that spectrum's dispersion.", "check_against_measurements": {"summary": "Against measurements on dense films and bulk glasses of oxides and oxynitrides, this method's mean error, and its root-mean-square error in a change, were: density 1% low and 5% (45 cases); Young's modulus 18% low and 21% (29 cases); index 1% high and 3% (34 cases); dielectric constant κ 3% low and 37% (76 cases); Tauc gap 13% low and 23% (31 cases, and 1 with no value). Over amorphous materials of all sorts, they were 1% high and 2% for 50 bond lengths, and 1% high and 13% for 53 coordination numbers. No formation energy or thermal conductivity was compared.", "properties": {"density": {"bar": "met", "least_change_taken_as_resolved": "12%"}, "Young's modulus": {"bar": "missed, with an error in a change of 21% (23% among films), against a bar of 11% and 64% for predicting no change", "least_change_taken_as_resolved": "26%"}, "refractive index": {"bar": "missed, with an error in a change of 4.1% among films, against a bar of 3.5% and 19% for predicting no change", "least_change_taken_as_resolved": "7%"}, "dielectric constant κ": {"bar": "missed, with an error in a change of 37% (45% among films), against a bar of 15% and 90% for predicting no change", "least_change_taken_as_resolved": "57%"}, "Tauc gap": {"bar": "missed, with an error in a change of 23%, against a bar of 9% and 39% for predicting no change", "least_change_taken_as_resolved": "26%"}, "mean bond length": {"bar": "missed, with an error in a change of 2.7% among films, against a bar of 2% and 22% for predicting no change", "least_change_taken_as_resolved": "4%"}, "mean coordination number": {"bar": "missed, with an error in a change of 13% (15% among films), against a bar of 10% and 69% for predicting no change", "least_change_taken_as_resolved": "17%"}}}, "atoms_in_the_cell": {"O": 69, "P": 6, "Si": 21, "Ti": 6}, "density_g_per_cm3": 2.642, "youngs_modulus_gpa": 74.883, "mean_coordination": 4.152, "mean_bond_length_angstrom": 1.663, "formation_energy_ev_per_atom": -2.895, "static_dielectric_constant": 6.148, "refractive_index": 1.639, "tauc_gap_ev": 4.92, "bulk_modulus_gpa": 47.676, "shear_modulus_gpa": 30.238, "electronic_dielectric_constant": 2.629, "hse06_gap_between_levels_at_gamma_ev": 4.539, "failures": [], "structure_from_the_learned_potential": {"cubic_cell_side_angstrom": 11.09, "positions_angstrom": {"O": [[1.135, 7.426, 4.737], [1.006, 5.644, 10.714], [7.479, 7.228, 9.028], [1.15, 8.088, 0.281], [5.912, 4.607, 0.005], [10.686, 4.137, 2.815], [7.422, 1.917, 5.957], [7.675, 2.793, 11.085], [1.761, 10.553, 1.53], [7.638, 9.947, 4.341], [5.107, 8.88, 4.982], [0.898, 0.804, 6.45], [6.191, 2.758, 3.725], [3.067, 1.281, 3.027], [8.261, 4.881, 1.421], [7.73, 5.711, 6.965], [3.227, 0.001, 5.947], [2.006, 3.183, 6.428], [7.013, 6.974, 1.057], [4.678, 5.904, 1.739], [9.827, 2.098, 6.885], [10.101, 9.007, 4.42], [10.124, 7.0, 6.13], [9.87, 6.029, 8.387], [8.001, 4.231, 4.985], [6.985, 8.378, 6.776], [10.561, 10.483, 0.334], [5.143, 0.569, 4.399], [1.52, 9.478, 6.492], [0.992, 6.697, 7.653], [5.11, 6.77, 7.799], [8.408, 0.467, 0.133], [3.512, 7.326, 3.729], [8.077, 1.629, 8.699], [4.139, 4.346, 7.528], [5.529, 11.046, 6.77], [5.63, 9.048, 8.971], [5.617, 5.422, 5.562], [3.203, 1.954, 8.41], [1.411, 10.716, 4.27], [8.736, 2.28, 3.565], [3.685, 1.712, 10.93], [4.655, 7.741, 11.061], [3.518, 9.746, 3.232], [3.171, 6.246, 6.034], [4.432, 2.167, 6.162], [10.384, 1.787, 1.639], [8.043, 4.831, 9.663], [3.059, 8.608, 9.109], [4.219, 10.269, 10.834], [3.516, 4.735, 10.942], [7.48, 6.53, 4.081], [1.062, 6.34, 1.982], [5.35, 8.349, 2.501], [9.324, 10.85, 2.629], [0.45, 9.224, 9.14], [1.634, 0.402, 9.942], [10.962, 4.656, 6.545], [4.518, 3.438, 1.806], [1.974, 5.076, 3.955], [1.759, 3.919, 1.537], [6.071, 0.898, 10.102], [0.111, 2.28, 4.343], [8.557, 8.414, 2.343], [8.294, 10.823, 6.89], [10.025, 6.518, 3.502], [10.046, 6.774, 0.661], [5.423, 0.77, 1.555], [1.607, 3.109, 10.105]], "P": [[4.419, 8.595, 3.706], [0.434, 6.792, 0.61], [1.68, 10.814, 5.79], [10.795, 6.026, 7.148], [4.633, 0.683, 5.803], [4.67, 4.615, 0.892]], "Si": [[10.604, 7.486, 4.612], [4.386, 8.91, 9.985], [1.028, 4.842, 2.654], [6.292, 7.846, 8.129], [2.413, 10.905, 2.929], [8.237, 5.911, 8.495], [8.416, 1.333, 7.135], [7.561, 2.761, 4.565], [9.625, 0.397, 1.193], [7.579, 4.39, 0.069], [3.388, 2.965, 7.177], [7.589, 1.444, 10.229], [5.507, 7.285, 1.264], [4.539, 5.707, 6.725], [2.481, 1.746, 9.845], [7.238, 5.589, 5.375], [4.869, 0.628, 0.034], [2.432, 6.489, 4.629], [10.225, 2.598, 3.052], [1.922, 4.338, 11.084], [8.899, 9.52, 3.422]], "Ti": [[4.856, 1.841, 2.871], [1.054, 10.017, 10.941], [8.456, 6.578, 2.375], [0.258, 2.667, 6.087], [1.541, 8.466, 8.117], [6.947, 9.963, 5.972]]}}, "structure_relaxed_by_dft": {"cubic_cell_side_angstrom": 11.084, "positions_angstrom": {"O": [[1.11, 7.465, 4.738], [1.01, 5.652, 10.702], [7.538, 7.383, 8.934], [1.049, 8.092, 0.25], [5.9, 4.361, 0.144], [10.649, 4.135, 2.853], [7.418, 1.838, 5.952], [7.922, 2.85, 10.944], [1.676, 10.532, 1.518], [7.572, 9.983, 4.23], [5.0, 8.933, 4.943], [0.818, 0.695, 6.391], [6.186, 2.756, 3.747], [3.04, 1.256, 3.017], [8.252, 4.816, 1.497], [7.691, 5.743, 6.973], [3.202, 0.148, 6.007], [2.045, 3.063, 6.38], [7.04, 6.869, 0.98], [4.699, 5.896, 1.723], [9.828, 2.085, 6.845], [10.006, 8.97, 4.46], [10.121, 6.93, 6.143], [9.849, 5.949, 8.385], [7.985, 4.191, 5.057], [6.903, 8.407, 6.67], [10.525, 10.57, 0.194], [5.112, 0.579, 4.427], [1.666, 9.43, 6.522], [0.984, 6.671, 7.685], [5.112, 6.791, 7.799], [8.299, 0.459, 0.219], [3.455, 7.373, 3.653], [8.125, 1.483, 8.679], [4.078, 4.398, 7.52], [5.531, 11.023, 6.78], [5.587, 9.09, 8.927], [5.597, 5.419, 5.556], [3.249, 1.99, 8.448], [1.52, 10.573, 4.279], [8.738, 2.25, 3.594], [3.657, 1.743, 10.988], [4.696, 7.776, 11.069], [3.606, 9.748, 3.002], [3.178, 6.329, 6.008], [4.527, 2.201, 6.223], [10.346, 1.791, 1.625], [7.886, 4.998, 9.707], [3.007, 8.683, 9.245], [4.32, 10.323, 10.872], [3.51, 4.695, 10.98], [7.494, 6.483, 4.076], [1.048, 6.35, 1.968], [5.437, 8.265, 2.531], [9.428, 10.765, 2.594], [0.404, 9.235, 9.077], [1.687, 0.382, 9.912], [11.014, 4.61, 6.564], [4.373, 3.472, 1.949], [1.95, 5.116, 3.958], [1.693, 3.918, 1.545], [6.058, 1.091, 10.11], [0.15, 2.231, 4.301], [8.516, 8.364, 2.327], [8.356, 10.75, 6.807], [10.037, 6.497, 3.501], [10.008, 6.696, 0.667], [5.468, 0.867, 1.583], [1.583, 3.104, 10.102]], "P": [[4.414, 8.602, 3.632], [0.4, 6.774, 0.603], [1.721, 10.758, 5.798], [10.804, 5.97, 7.166], [4.647, 0.715, 5.841], [4.637, 4.565, 0.963]], "Si": [[10.573, 7.468, 4.635], [4.405, 8.961, 10.016], [0.989, 4.858, 2.67], [6.277, 7.909, 8.072], [2.418, 10.863, 2.885], [8.209, 5.983, 8.494], [8.454, 1.263, 7.107], [7.557, 2.73, 4.586], [9.606, 0.393, 1.173], [7.583, 4.399, 0.101], [3.415, 2.97, 7.187], [7.63, 1.462, 10.217], [5.557, 7.256, 1.247], [4.521, 5.744, 6.714], [2.491, 1.759, 9.86], [7.223, 5.568, 5.385], [4.898, 0.717, 0.065], [2.417, 6.543, 4.608], [10.214, 2.582, 3.05], [1.899, 4.329, 0.005], [8.866, 9.488, 3.393]], "Ti": [[4.822, 1.862, 2.913], [1.031, 10.023, 10.894], [8.471, 6.525, 2.384], [0.289, 2.596, 6.051], [1.556, 8.445, 8.155], [6.945, 10.004, 5.9]]}}, "run_times": ["melt and quench on the learned potential PET-MAD-S 1.6 (with VASP's single points, to correct its pressure), 6 runs (99 to 102 atoms): 9,330 to 10,462 s each on 4 vCPUs (AMD EPYC).", "r²SCAN+rVV10 relaxation in VASP, 6 runs (99 to 102 atoms): 306 to 1,167 s each on 16 vCPUs (AMD EPYC, Intel Xeon).", "r²SCAN response to a field in VASP, 4 runs (102 atoms): 1,128 to 3,416 s each on 16 vCPUs (AMD EPYC, Intel Xeon).", "r²SCAN response to a field in VASP (again, by damped steps, as the Born charges had missed their sum rule), 3 runs (102 atoms): 1,083 to 2,686 s each on 16 vCPUs (AMD EPYC, Intel Xeon).", "r²SCAN+rVV10 force constants in VASP, 4 runs (102 atoms): 503 to 1,315 s each on 16 vCPUs (AMD EPYC, Intel Xeon).", "r²SCAN+rVV10 elastic constants in VASP, 6 runs (99 to 102 atoms): 741 to 1,839 s each on 16 vCPUs (AMD EPYC, Intel Xeon).", "HSE06 levels in VASP, 4 runs (102 atoms): 218 to 274 s each on 16 vCPUs (AMD EPYC, Intel Xeon).", "r²SCAN optical spectrum in VASP, 4 runs (102 atoms): 415 to 1,952 s each on 16 vCPUs (AMD EPYC, Intel Xeon)."]}